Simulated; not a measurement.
{"formula": "PtGaSb", "space_group": "F-43m", "property": "Bader charges", "method": {"name": "r²SCAN, with Bader's analysis of the density", "program": "our DFT code", "known_error": "In our tests on over 100 crystals, our DFT code's and VASP's mean charges of an element differed by 0.01 e in the median, and by about 0.3 e at most, in perchlorates, where our DFT code's match a calculation with all the electrons."}, "notes": ["A Bader charge is not an oxidation state: in a salt it's usually smaller, and in an alloy it also counts how the atoms share the space.", "Our own script averages the atoms' charges, and gives any maximum of the density on a bond between two like atoms of a non-metal or metalloid to those atoms.", "Electrons between the atoms, as in an electride, count as an atom's unless the density has a maximum there.", "The values leave out spin–orbit coupling."], "values": {"mean_charges_e": {"Pt": -1.15, "Ga": 0.63, "Sb": 0.53}, "mean_basin_volumes_Å3": {"Pt": 23.4, "Ga": 15.4, "Sb": 22.5}}, "structure": {"cell": {"a": 6.26}, "sites": [["Pt", "4a", 0, 0, 0], ["Ga", "4c", 0.25, 0.25, 0.25], ["Sb", "4d", 0.75, 0.75, 0.75]], "relaxed_in": "r²SCAN", "starting_structure": "a calculated one from the Open Quantum Materials Database"}, "ground_state": {"method": "r²SCAN", "program": "our DFT code", "energy_above_hull_meV_per_atom": 139, "magnetic_order": "none"}, "run_times": {"this_property": ["Our DFT code, r²SCAN single point with Bader charges (3 atoms, 15×15×15 k-mesh): 7 s on 4 vCPUs (AMD EPYC)."]}}